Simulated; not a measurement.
{"formula": "SrMgZnF6", "space_group": "P-31c", "property": "Bader charges", "method": {"name": "r²SCAN, with Bader's analysis of the density", "program": "our DFT code", "known_error": "In our tests on over 100 crystals, our DFT code's and VASP's mean charges of an element differed by 0.01 e in the median, and by about 0.3 e at most, in perchlorates, where our DFT code's match a calculation with all the electrons."}, "notes": ["A Bader charge is not an oxidation state: in a salt it's usually smaller, and in an alloy it also counts how the atoms share the space.", "Our own script averages the atoms' charges, and gives any maximum of the density on a bond between two like atoms of a non-metal or metalloid to those atoms.", "The remaining notes are on the crystal's structure and ground state.", "The gap of a halide in r²SCAN is typically 25 to 35% too narrow, by our tests."], "structure": {"cell": {"a": 5.268, "c": 10.397}, "sites": [["Sr", "2b", 0, 0, 0], ["Mg", "2c", "1/3", "2/3", 0.25], ["Zn", "2d", "2/3", "1/3", 0.25], ["F", "12i", 0.0065, 0.3696, 0.1439]], "relaxed_in": "r²SCAN", "starting_structure": "a calculated one from the Alexandria database"}, "values": {"mean_charges_e": {"Sr": 1.76, "Mg": 1.79, "Zn": 1.51, "F": -0.84}, "mean_basin_volumes_Å3": {"Sr": 17.6, "Mg": 4.4, "Zn": 8.5, "F": 15.7}}, "ground_state": {"method": "r²SCAN", "program": "our DFT code", "energy_above_hull_meV_per_atom": 17, "magnetic_order": "none"}, "run_times": {"this_property": ["Our DFT code, r²SCAN single point with Bader charges (18 atoms, 196 k-points): 21 s on 4 vCPUs (AMD EPYC)."]}}